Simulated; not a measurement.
{"formula": "CaSbSe2F", "space_group": "P4/nmm", "property": "phonon spectrum", "method": {"name": "harmonic phonons by finite displacements in r²SCAN+rVV10", "program": "Our DFT code for the forces and phonopy 4.13 for the interpolation, with our own scripts for the force constants and sums", "known_error": "In our tests of r²SCAN, 11 of 136 crystals with a measured structure had an imaginary mode, and in 7 crystals whose lowest mode was at 20i to 73i cm⁻¹, VASP's lay within 9 cm⁻¹ of it."}, "notes": ["The force constants are from frozen waves at 6 distinct wavevectors, on a superlattice that is at least 7 Å across.", "The electrons are smeared by 0.15 eV, which weakens any anomaly that comes from the Fermi surface.", "The zone's boundary is listed only where a wave doubles the cell.", "The dispersion's lines are in the reciprocal axes of the conventional cell, and run from Γ up to the wave that doubles the primitive cell. A point with * is interpolated, which is least sure for the lowest branches, and can make a real mode imaginary. On a superlattice under 10 Å across, a low mode with * can be off by half or more, as one was in our test of HfVGe.", "A negative frequency is an imaginary one.", "The values leave out spin–orbit coupling.", "The remaining notes are on the crystal's structure and ground state.", "The ground state's two gaps alone don't show whether spin–orbit coupling has inverted the bands."], "caution": "Some of these results are doubtful; see the notes after them.", "structure": {"origin_choice": 2, "cell": {"a": 3.983, "c": 14.131}, "sites": [["Ca", "2c", 0.25, 0.25, 0.0912], ["Sb", "2c", 0.25, 0.25, 0.6388], ["Se", "2c", 0.25, 0.25, 0.3888], ["Se", "2c", 0.25, 0.25, 0.8182], ["F", "2a", 0.75, 0.25, 0]], "relaxed_in": "r²SCAN+rVV10", "starting_structure": "a calculated one from the Alexandria database"}, "values": {"has_imaginary_modes": null, "highest_frequency_cm-1": 351, "optical_frequencies_at_gamma_cm-1": null, "frequencies_at_zone_boundary_cm-1": null, "dispersion_cm-1": null, "density_of_states": null, "mean_frequency_cm-1": null, "zero_point_energy_meV_per_atom": null, "vibrational_entropy_J_per_K_mol_atoms": null, "isochoric_heat_capacity_J_per_K_mol_atoms": null}, "ground_state": {"method": "r²SCAN+rVV10", "program": "our DFT code", "energy_above_hull_meV_per_atom": 22, "magnetic_order": "none"}, "notes_on_the_results": {"notes": ["The imaginary modes weren't calculated again with more k-points, although too few can make one where the bands are steep.", "It isn't settled whether any mode is imaginary. The lowest calculated mode is 90i cm⁻¹ at Γ. It has 67% of its kinetic energy on Se and 33% on Sb, and moves the atoms mostly perpendicular to c. Se moves furthest.", "This metal's bands cross so steeply that the k-mesh of its ground state shows a gap. In our test on such a metal, KMo₃Se₃, a strongly imaginary mode vanished with three times the k-points along its chains, so only the highest frequency counts as a value.", "The sums over the modes don't count as values, since they need every mode to be real, which is in doubt. With every imaginary mode, which is 1.7% of all, taken as a real one of the same size, the sums over the zone give a mean frequency of 154 cm⁻¹, a zero-point energy of 28.7 meV per atom, and at 298 K an entropy of 36.8 and a heat capacity of 23.6 J/(K·mol of atoms).", "It's calculated as a metal, without LO–TO splitting, so if the real crystal has a gap, the top of each band of modes may be too low.", "The remaining notes are on the crystal's structure and ground state.", "The ground state's bands, in r²SCAN+rVV10, touch or overlap only slightly, and that functional can close a real gap."]}, "run_times": {"this_property": ["Our DFT code, r²SCAN+rVV10 single point (10 atoms, 256 k-points): 17 s on 4 vCPUs (AMD EPYC).", "Our DFT code, r²SCAN+rVV10 single point, 31 runs: from 14 s (10 atoms, 256 k-points) to 49 s (20 atoms, 128 k-points) on 16 vCPUs (AMD EPYC), summing to 15 min.", "phonopy, phonon spectrum and thermal properties from given force constants (10 atoms): 1 s on 4 vCPUs (Intel Xeon).", "phonopy, phonon density of states from given force constants (10 atoms): 1 s on 4 vCPUs (Intel Xeon).", "phonopy, phonon dispersion from given force constants (10 atoms): 1 s on 4 vCPUs (Intel Xeon).", "Together these used 4.1 vCPU-hours."]}}